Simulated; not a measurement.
{"title": "A matched pair for the selective deposition of HfO₂: Hf(NMe₂)₄, with OctSH as the inhibitor, on W(110) and on Si₃N₄", "precursor": "Hf(NMe₂)₄ [tetrakis(dimethylamido)hafnium]", "inhibitor": "OctSH [1-octanethiol]", "co-reactant": "H₂O [water]", "series": ["Selective deposition: each precursor, after OctSH [1-octanethiol], on two surfaces. The first is bare W(110), and the second is amorphous Si₃N₄ with 4.3 NH₂ and 4.3 NH per nm²", "Selective deposition: Hf(NMe₂)₄ [tetrakis(dimethylamido)hafnium], after each inhibitor, on two surfaces. The first is bare W(110), and the second is amorphous Si₃N₄ with 4.3 NH₂ and 4.3 NH per nm²"], "method": "Plane-wave PAW DFT, on periodic slabs. Learned potentials quenched any glass and proposed the poses and paths, and r²SCAN+rVV10 refined the lowest, so it gives the structures, bond lengths and charges. The other functionals' energies are single points on those structures, with hybrids only where the slab has a gap. A lower pose or path may exist, and only a few sorts of first reaction were searched. On a layer those were up to three sorts at what is left of the surface, and one attack on the inhibitor.", "known_errors": "Such calculations failed our test of whether they predict a measured selectivity. A kinetic rule, which we fixed beforehand, turned their energies into a call of growth on one surface, on the other, or with no selectivity. It was right for 22 of 50 published cases (44%), where always saying “no selectivity” is right for 25. Of the 25 selective cases it got 6 and had 3 backwards, and it called 9 of the other 25 selective. Where all the functionals agreed it was right for 19 of 38. On 24 further cases it got 11, as does that same guess. This tests the slabs, the energies and that rule together, and says nothing of any one energy's accuracy. The simpler comparisons of rates that are given here weren't tested themselves, and neither they nor the methods' agreement should be read as a forecast of whether or where a film grows. Each surface is one small, ideal patch, which is taken to stay as it is. A rate is that of the most reactive site that was found, however scarce, so a face with few such sites can seem as reactive as one with many. Steps, grain boundaries, dirt, later reactions, the precursor's decomposition in the gas and the growth of nuclei are left out, so a ratio of first steps' rates isn't a film's selectivity. This method's transition states missed our check against measurements: r²SCAN+rVV10 put 18 of 19, mostly of small molecules on silicon and metals, lower against the gas than experiments do, and was off by 0.38 eV on average (76% of their mean size, or 3.7 decades in a rate at 250 °C), and rev-vdW-DF2 by 0.30 eV (59%). A second check judged r²SCAN+rVV10's mean errors by pass marks that we fixed beforehand. Its measurements are mostly of small molecules, and its desorptions mostly of weakly bound ones, near 200 K. The 55 free-energy barriers to desorption from metals were 22% off, mostly too high, which passes, but is no better than guessing one value for all (rev-vdW-DF2 was 30% off, mostly too low, and misses). Without Au and Ag r²SCAN+rVV10's error is 32%, which would miss. The 31 on bare oxides and graphite were 18% off, which passes (rev-vdW-DF2 was 29% off, and misses). The 20 prefactors of desorption were 1.5 decades off, mostly too high, which only just passes, but is no better than guessing one value for all. The 16 free-energy barriers to a first reaction on metals were 26% off, mostly too low, which misses (rev-vdW-DF2 was 26% off, mostly too low, and misses). The 14 free-energy barriers to a layer's decomposition on metals were 51% off, mostly too high, which misses, and is no better than guessing one value for all (rev-vdW-DF2 was 50% off, and misses). The worst was four times too high, in a perfect layer that left its fragments no free site, and 3 more layers gave no value. The 10 chances that a precursor reacts at a collision were 4.2 decades off, too high in 8, which misses, and is no better than guessing one value for all (rev-vdW-DF2 was 4.0 decades off, too high in 8, and misses). About half of those references are our estimates from the dose that saturates a face, whereas the calculation is for its best site. The 12 chances that H₂ or CH₄ reacts at a collision with a metal were 1.6 decades off, too high in 12, which passes (rev-vdW-DF2 was 1.0 decades off, too high in 10, and passes). The 43 full layers' densities were 27% off, which misses. On metals the outcome was right for 42 of 43 molecules that react on heating, and 18 of 27 that leave whole, which misses. Another 5 of its slowest cases hadn't ended. No rate was checked for a precursor of Mo, Ru or Hf, on a native oxide, or for any precursor on a layer. The Si₃N₄ slab isn't in its lowest form. The values here count from the slab as it was prepared, unless they say otherwise.", "definitions": "Energies are electronic ones, in eV, with no zero-point term. A binding energy, a top and a reaction energy count from the surface and the molecule apart, and are negative where they lie lower. A reaction's top is its highest saddle, or what stands in for one, and its products may lie higher still. Its barrier is that top above the whole molecule's bound state, as it's given. No barrier was searched between that state and the gas or a path's start, so the desorption barrier is taken as the binding's size. A reaction's values are those of the site where its path was followed, and its product may lie lower at another. A table of the fastest reaction's rates takes each method's own fastest at each temperature. But on a layer each reaction's way in from the gas was followed too, and gives the top where it's the harder step. A layer's loss counts from the intact layer, with any co-reactant apart. It's that of one of the better-held molecules, so a weaker one may go sooner, and the last ones later. A method that has no value for it is given r²SCAN+rVV10's in the fates. Those and the uptakes are a freshly dosed layer's, before any co-reactant. A star marks what is bound to the surface, and ·H a molecule or ligand that has taken up a hydrogen.", "rates": {"about": "Rates are by transition-state theory, from each named method's energies on r²SCAN+rVV10's structures, with a value for each temperature. The spread is the range of the methods' logarithms. rev-vdW-DF2 and optB88-vdW are close kin, so their agreement shows little. Gases are ideal, with their translation, rigid rotation, symmetry number and spin. Calculated vibrations are r²SCAN+rVV10's harmonic ones, of the whole molecule and of the surface's light atoms that it engages. A small imaginary one counts as real, and any under 50 cm⁻¹ is raised to that. Estimated vibrations come from a rule of ours, which turns a gas's rigid motions into soft vibrations and is fitted to calculated ones, so their prefactors are only typical ones. On 919 calculated states, most of them outside that fit, it misses the free energy's thermal part by 12% on average (about 13-fold in a rate at 280 °C), and by far more with bulky ligands, so it's shifted to match a like calculated state where there is one. For a bulky precursor that is bonded or reacting on an insulator's layer, that shift instead comes from fits of ours to how tightly its structure is held, made on about 4,000 calculated states. With each face left out in turn, they miss those states' thermal part by 5% on average (about threefold in a rate at 250 °C). They're less sure in the most crowded states, and at a top that is no saddle. On a conductor's layer the same fits are used, and are less sure, since they were made on insulators. They're corrected there by half of their mean miss on the clean face, for that precursor or else for others. Every site is taken to cover 0.2 nm², to match the calculated one, to ignore its neighbours and to trap each molecule that strikes it while it's empty. Desorption follows from that by detailed balance. “At once” marks a constant over kT/h, about 10¹³ s⁻¹, where this theory fails and no spread is given. A reaction's rate is how fast an unreacted site is converted for good, if that were its only reaction. A product can fall back until its by-product leaves, or until a further step uses it up, which is assumed to take a second. Only the time that a site spends unreacted is counted, so a rate can exceed that step's. A layer's group that leaves as a molecule counts as lost only once it's in the gas. An H atom that splits off an arriving molecule on a metal is assumed not to return. The rate includes the wait for a molecule, so it can't exceed the collisions, and methods that all reach that limit may still differ on the barrier. Tunnelling, other conformers and a weakly bound molecule's free gliding are left out, so the spread isn't the whole error. These are single steps on an ideal face, and not rates of growth.", "celsius": [150, 250, 350], "pressures_Pa": {"precursor": 10, "inhibitor": 100, "co-reactant": 100}}, "surfaces": {"W(110)": {"is": "bare W(110)", "work_function_eV": {"r²SCAN+rVV10": 4.99}}, "Si₃N₄": {"is": "amorphous Si₃N₄ with 4.3 NH₂ and 4.3 NH per nm²", "note": "This is one patch of 1.2 nm² of one glass, whose sites differ from each other and from other patches'. Its top has tetrahedra that share an edge, which may be unusually reactive.", "slab's_band_edges_from_the_vacuum_eV": {"r²SCAN+rVV10": {"highest_filled": -4.53, "lowest_empty": -0.76}, "HSE06-D3(BJ)": {"highest_filled": -5.15, "lowest_empty": -0.75}}}}, "precursor_on_the_clean_surfaces": {"W(110)": {"whole_molecule": {"held_by": "3 bonds between its Hf and the face's W and 3 bonds between its N and the face's W", "shortest_distances_Å": {"its Hf to the face's W": 2.97, "its N to the face's W": 2.3}, "its_most_stretched_bond": "Hf–N, by 7%", "bader_charge_of_the_bound_molecule_e": -0.37, "binding_energy_eV": {"r²SCAN+rVV10": -4.02, "rev-vdW-DF2": -3.41, "optB88-vdW": -3.36, "spread": "0.66 eV (16%)"}, "vibrations": "calculated", "desorption": {"log10_prefactor_per_second_at_250_C": 23.8, "log10_rate_constant_per_second": {"r²SCAN+rVV10": [-23.7, -14.6, -8.5], "rev-vdW-DF2": [-16.6, -8.8, -3.6], "optB88-vdW": [-15.9, -8.3, -3.2], "spread": [7.8, 6.3, 5.3]}}}, "fastest_reaction_by_r²SCAN+rVV10_at_250_C": {"equation": "Hf(NMe₂)₄ → C₈H₂₃HfN₄* + H*, by C–H scission", "sort": "scission of one of its C–H bonds", "lengths_at_its_top_Å": {"C–H, parting": 1.48}, "bader_charge_of_the_gas's_atoms_at_its_end_e": -1.24, "reaction_energy_eV": {"r²SCAN+rVV10": -4.89, "rev-vdW-DF2": -4.13, "optB88-vdW": -3.96, "spread": "0.93 eV (19%)"}, "vibrations": "calculated", "log10_prefactor_per_second_at_250_C": 13.2}, "other_reactions": [{"equation": "Hf(NMe₂)₄ → Hf(NMe₂)₃* + NMe₂*", "doubts": ["Some of these results are doubtful; see the notes after them."], "r²SCAN+rVV10": {"reaction_energy_eV": -4.24}, "notes_on_the_results": {"doubts": ["At 250 °C its product mostly falls back.", "One of its bonds parts where no saddle was located, so its saddle is that of another stage."]}}]}, "Si₃N₄": {"cell": "1.16 nm², 105 atoms before the gas, 1×1 k-points and 510 eV", "doubts": ["Some of these results are doubtful; see the notes after them."], "whole_molecule": {"held_by": "1 bond between its N and the face's Si and 2 bonds between its Hf and the face's N", "shortest_distances_Å": {"its N to the face's Si": 1.94, "its Hf to the face's N": 2.43}, "its_most_stretched_bond": "Hf–N, by 20%", "bader_charge_of_the_bound_molecule_e": -0.08, "binding_energy_eV": {"r²SCAN+rVV10": -1.25, "rev-vdW-DF2": -0.98, "optB88-vdW": -1.29, "HSE06-D3(BJ)": -1.34, "ωB97M-V": -1.46, "spread": "0.48 eV (38%)"}, "vibrations": "calculated", "desorption": {"log10_prefactor_per_second_at_250_C": 23.6, "log10_rate_constant_per_second": {"r²SCAN+rVV10": [10.5, 13.0, "at once"], "rev-vdW-DF2": ["at once", "at once", "at once"], "optB88-vdW": [9.9, 12.6, "at once"], "HSE06-D3(BJ)": [9.3, 12.1, "at once"], "ωB97M-V": [7.9, 10.9, 13.0]}}}, "fastest_reaction_by_r²SCAN+rVV10_at_250_C": {"equation": "N–H* + Hf(NMe₂)₄ → N–Hf(NMe₂)₃* + HNMe₂", "doubts": ["Some of these results are doubtful; see the notes after them."], "sort": "exchange of its NMe₂ with the face's N–H", "lengths_at_its_top_Å": {"N–H, parting": 1.32, "H–N, forming": 1.27, "Hf–N, forming": 2.56}, "reaction_energy_with_the_by_product_in_the_gas_eV": {"r²SCAN+rVV10": -0.33, "rev-vdW-DF2": -0.21, "optB88-vdW": -0.4, "HSE06-D3(BJ)": -0.52, "ωB97M-V": -0.39, "spread": "0.31 eV (94%)"}, "the_same_with_the_product_settled_to_a_lower_form_which_the_rates_do_not_use_eV": {"r²SCAN+rVV10": -1.11, "rev-vdW-DF2": -0.92, "optB88-vdW": -1.14, "HSE06-D3(BJ)": -1.28, "ωB97M-V": -1.27, "spread": "0.36 eV (32%)"}, "desorption_barrier_of_the_by_product_eV": {"r²SCAN+rVV10": 0.65, "rev-vdW-DF2": 0.51, "optB88-vdW": 0.64, "HSE06-D3(BJ)": 0.53, "ωB97M-V": 0.73, "spread": "0.22 eV (34%)"}, "vibrations": "calculated", "log10_prefactor_per_second_at_250_C": 13.1, "notes_on_the_results": {"doubts": ["A neighbouring proton served, and at the path's end its group hasn't got the reacting group's own in return.", "On its path the molecule comes near its periodic image, so the values include that contact."]}}, "other_reactions": [{"equation": "Hf(NMe₂)₄ → HfC₈H₂₄N₄*, with new covalent bonds, with further changes of bonds", "doubts": ["Some of these results are doubtful; see the notes after them."], "r²SCAN+rVV10": {"reaction_energy_eV": -2.14}, "notes_on_the_results": {"doubts": ["Bonds other than its own changed too, and the energies include that.", "Its reaction energy is that of a lower form of the product, to which no way was calculated."]}}], "notes_on_the_results": {"doubts": ["The bound molecule has a bond far longer than in the gas (Hf–N, by 20%), so it's only loosely called whole."]}}}, "inhibitor_on_the_clean_surfaces": {"W(110)": {"cell": "1.48 nm², 84 atoms before the gas, 3×3 k-points and 510 eV", "whole_molecule": {"held_by": "2 bonds between its S and the face's W", "shortest_distances_Å": {"its S to the face's W": 2.42}, "bader_charge_of_the_bound_molecule_e": -0.31, "binding_energy_eV": {"r²SCAN+rVV10": -2.61, "rev-vdW-DF2": -2.27, "optB88-vdW": -2.3, "spread": "0.34 eV (13%)"}, "vibrations": "calculated", "desorption": {"log10_prefactor_per_second_at_250_C": 20.2, "log10_rate_constant_per_second": {"r²SCAN+rVV10": [-10.8, -4.8, -0.8], "rev-vdW-DF2": [-6.7, -1.5, 1.9], "optB88-vdW": [-7.1, -1.8, 1.7], "spread": [4.1, 3.3, 2.7]}}}, "fastest_reaction_by_r²SCAN+rVV10_at_250_C": {"equation": "OctSH → C₈H₁₇S* + H*, by S–H scission", "doubts": ["Some of these results are doubtful; see the notes after them."], "sort": "scission of its S–H bond", "lengths_at_its_top_Å": {"S–H, parting": 1.43}, "bader_charge_of_the_gas's_atoms_at_its_end_e": -1.14, "vibrations": "calculated", "log10_prefactor_per_second_at_250_C": 12.7, "notes_on_the_results": {"doubts": ["On its path the molecule comes near its periodic image, so the values include that contact."]}}, "other_reactions": [{"equation": "OctSH → C₈H₁₇S* + H*", "doubts": ["Some of these results are doubtful; see the notes after them."], "notes_on_the_results": {"doubts": ["On its path the molecule comes near its periodic image, so the values include that contact.", "Its reaction energy is that of a lower form of the product, to which no way was calculated."]}}, {"equation": "OctSH → C₈H₁₇S* + H*, by C–H scission", "doubts": ["Some of these results are doubtful; see the notes after them."], "notes_on_the_results": {"doubts": ["On its path the molecule comes near its periodic image, so the values include that contact."]}}]}, "Si₃N₄": {"cell": "2.33 nm², 210 atoms before the gas, 1×1 k-points and 510 eV", "whole_molecule": {"held_by": "1 hydrogen bond between its H and the face's N and 1 hydrogen bond between its S and the face's H", "shortest_distances_Å": {"its H to the face's N": 2.0, "its S to the face's H": 2.45}, "bader_charge_of_the_bound_molecule_e": -0.05, "binding_energy_eV": {"r²SCAN+rVV10": -1.03, "rev-vdW-DF2": -0.96, "optB88-vdW": -1.23, "HSE06-D3(BJ)": -1.2, "ωB97M-V": -1.08, "spread": "0.27 eV (26%)"}, "vibrations": "calculated", "desorption": {"log10_prefactor_per_second_at_250_C": 19.3, "log10_rate_constant_per_second": {"r²SCAN+rVV10": [8.1, 10.2, 11.7], "rev-vdW-DF2": [9.0, 11.0, 12.3], "optB88-vdW": [5.8, 8.4, 10.1], "HSE06-D3(BJ)": [6.1, 8.7, 10.4], "ωB97M-V": [7.6, 9.8, 11.3], "spread": [3.2, 2.6, 2.2]}}}, "fastest_reaction_by_r²SCAN+rVV10_at_250_C": {"equation": "NH₂* + OctSH → C₈H₁₇S* + NH₃", "sort": "condensation of its S–H with the face's N–H group", "lengths_at_its_top_Å": {"S–H, parting": 2.28, "H–N, forming": 1.03, "Si–S, forming": 2.82}, "reaction_energy_with_the_by_product_in_the_gas_eV": {"r²SCAN+rVV10": -0.42, "rev-vdW-DF2": -0.42, "optB88-vdW": -0.61, "HSE06-D3(BJ)": -0.62, "ωB97M-V": -0.49, "spread": "0.20 eV (48%)"}, "desorption_barrier_of_the_by_product_eV": {"r²SCAN+rVV10": 0.53, "rev-vdW-DF2": 0.5, "optB88-vdW": 0.55, "HSE06-D3(BJ)": 0.54, "ωB97M-V": 0.53, "spread": "0.05 eV (9%)"}, "vibrations": "calculated", "log10_prefactor_per_second_at_250_C": 11.8}, "other_reactions": [{"equation": "OctSH → C₈H₁₇S* + H*, by S–H scission, opening one of the face's Si–N bonds", "notes_on_the_results": {"doubts": ["At 250 °C its product mostly falls back."]}}]}}, "inhibitor_layers": {"W(110)": {"form": "a layer of C₈H₁₇S from OctSH, held by S–W bonds (OctSH → C₈H₁₇S* + ½ H₂)", "molecules_in_the_cell": 9, "molecules_per_nm2": 6.1, "height_Å": 13.2, "bonds_to_the_face": {"S–W": {"for_each_molecule": 3.0, "mean_Å": 2.59}}, "share_of_the_face_hidden_from_above": 0.99, "widest_opening_from_above_Å": 0.2, "widest_opening_with_one_missing_Å": 2.8, "energy_of_adding_the_first_eV": {"r²SCAN+rVV10": -3.28, "rev-vdW-DF2": -2.97, "optB88-vdW": -3.04, "spread": "0.31 eV (9%)"}, "loss_by_heat": {"equation": "C₈H₁₇S* → C₈H₁₇* + S*", "doubts": ["Some of these results are doubtful; see the notes after them."], "reaction_energy_eV": {"r²SCAN+rVV10": 0.29, "rev-vdW-DF2": 0.25, "optB88-vdW": 0.24, "spread": "0.05 eV (17%)"}, "vibrations": "calculated and estimated", "log10_rate_of_crossing_its_top_per_molecule_per_second": {"r²SCAN+rVV10": [5.0, 6.6, 7.6], "rev-vdW-DF2": [6.0, 7.4, 8.3], "optB88-vdW": [6.1, 7.4, 8.3], "spread": [1.1, 0.8, 0.7]}, "notes_on_the_results": {"doubts": ["By r²SCAN+rVV10 at 250 °C its product mostly falls back, so its rate of crossing is an upper limit on its decomposing by this path.", "In C₈H₁₇S* → C₈H₁₇* + S* nothing was followed to the gas. Its products lie where the path ended, which may be far above their lowest places. So the molecule may decompose nearly as fast as it crosses that top."]}}, "loss_by_H₂O": {"equation": "C₈H₁₇S* + H₂O → OctSH + OH*", "doubts": ["Some of these results are doubtful; see the notes after them."], "note": "In r²SCAN+rVV10 its top is crossed far faster than this, and the rate is set by the escape of what leaves.", "reaction_energy_with_the_by_product_adsorbed_eV": {"r²SCAN+rVV10": 0.93, "rev-vdW-DF2": 0.91, "optB88-vdW": 0.82, "spread": "0.11 eV (12%)"}, "reaction_energy_with_the_by_product_in_the_gas_eV": {"r²SCAN+rVV10": 2.23, "rev-vdW-DF2": 2.22, "optB88-vdW": 2.66, "spread": "0.44 eV (20%)"}, "the_same_with_the_product_settled_to_a_lower_form_which_the_rates_do_not_use_eV": {"r²SCAN+rVV10": 2.09, "rev-vdW-DF2": 1.94, "optB88-vdW": 2.37, "spread": "0.43 eV (21%)"}, "vibrations": "calculated", "notes_on_the_results": {"doubts": ["A stretch of its way has no located saddle, and a higher one may lie there.", "This is of H₂O's binding. No bound state of the whole molecule was found."]}}}, "Si₃N₄": {"form": "a layer of C₈H₁₇S from OctSH, held by S–Si bonds, in place of some of the face's NH₂ (OctSH + NH₂* → C₈H₁₇S* + NH₃)", "molecules_in_the_cell": 4, "molecules_per_nm2": 3.4, "height_Å": 8.1, "bonds_to_the_face": {"S–Si": {"for_each_molecule": 1.0, "mean_Å": 2.15}}, "share_of_the_face_hidden_from_above": 0.98, "widest_opening_from_above_Å": 0.9, "widest_opening_with_one_missing_Å": 1.9, "face's_protons_left_in_the_cell": {"N–H": 7}, "energy_of_adding_the_first_eV": {"r²SCAN+rVV10": -0.71, "rev-vdW-DF2": -0.7, "optB88-vdW": -0.92, "HSE06-D3(BJ)": -0.94, "ωB97M-V": -0.79, "spread": "0.24 eV (34%)"}, "notes_on_the_results": {"doubts": ["By r²SCAN+rVV10 this form wouldn't be taken up in 100 s at 100 Pa and then stay for a second, between 100 and 300 °C, so the layer may not form."]}}}, "precursor_on_a_full_layer": {"W(110)": {"note": "These take the layer as given, though r²SCAN+rVV10 doesn't show it to stay at 150 or 250 or 350 °C.", "cell": "1.48 nm², with 318 atoms in the slab and its layer, 2×2 k-points and a cutoff of 510 eV", "whole_molecule": {"held_by": "no bond or hydrogen bond, going by distances", "shortest_distances_Å": {"its H to an inhibitor's H": 2.2}, "height_of_its_Hf_above_the_undisturbed_layer's_highest_heavy_atom_Å": 4.1, "bader_charge_of_the_bound_molecule_e": 0.01, "binding_energy_eV": {"r²SCAN+rVV10": -0.51, "rev-vdW-DF2": -0.43, "optB88-vdW": -0.7, "spread": "0.27 eV (53%)"}, "vibrations": "estimated", "desorption": {"log10_rate_constant_per_second": {"r²SCAN+rVV10": ["at once", "at once", "at once"], "rev-vdW-DF2": ["at once", "at once", "at once"], "optB88-vdW": [12.1, "at once", "at once"]}}}}, "Si₃N₄": "It wasn't calculated, since this layer isn't shown to stay at any of these temperatures, by any of the methods."}, "precursor_on_a_layer_with_one_molecule_missing": {"W(110)": {"note": "These take the layer as given, though r²SCAN+rVV10 doesn't show it to stay at 150 or 250 or 350 °C.", "cell": "1.48 nm², with 292 atoms in the slab and its layer, 2×2 k-points and a cutoff of 510 eV", "whole_molecule": {"held_by": "no bond or hydrogen bond, going by distances", "shortest_distances_Å": {"its Hf to an inhibitor's H": 3.36}, "height_of_its_Hf_above_the_undisturbed_layer's_highest_heavy_atom_Å": 3.5, "bader_charge_of_the_bound_molecule_e": 0.01, "binding_energy_eV": {"r²SCAN+rVV10": -0.57, "rev-vdW-DF2": -0.52, "optB88-vdW": -0.8, "spread": "0.28 eV (49%)"}, "vibrations": "estimated", "desorption": {"log10_rate_constant_per_second": {"r²SCAN+rVV10": ["at once", "at once", "at once"], "rev-vdW-DF2": ["at once", "at once", "at once"], "optB88-vdW": [10.9, 12.5, "at once"]}}}}, "Si₃N₄": "It wasn't calculated, since this layer isn't shown to stay at any of these temperatures, by any of the methods."}, "comparison": {"about": "These are calculated steps on ideal slabs, and no forecast of whether or where a film grows, even where the methods agree. A rule that we built on such steps called 22 of 50 published cases of selective deposition rightly (44%), where always saying “no selectivity” gets 25. What follows comes from the same states as the rates above. The precursor's uptake is how often an empty site gains it for at least a second. Where the bound molecule stays that long, every collision is assumed to count, less any that a calculated saddle before that state turns back. Otherwise it's the collisions times the chance of its likeliest reaction that leaves its central atom there. It has a range where a product can fall back or carry that atom off, or where the whole molecule, if it ignored its neighbours, would fill most sites but leaves within a second, as the further step that uses that state up takes a second or no time. Where r²SCAN+rVV10 has a by-product leave within that second, its calculated exit is the further step, and gives no range. By our own criterion the inhibitor stays where a lone molecule takes the layer's form within 100 s at 100 Pa, and then can't return to the gas within a second. A form that loses an H to a metal, or an acidic one to a bare metallic nitride's N or a metal's adsorbed O (whose hop to the metal is assumed), stays instead unless it's over 0.2 eV uphill in free energy, with that H adsorbed or gone as H₂ at 0.1 Pa, and always where we lack the H's energy. The layer is then taken to be complete, unless heat removes one of its molecules, or takes one over the top of a scission on a metal (other than a β hydrogen's), within a second, which may only thin it, and the precursor then has no rate. Nor has it where a form that wouldn't last crosses such a top, or loses one of two fragments other than H, sooner than it returns to the gas. Otherwise, where no form stays the surface is taken to be clean, though a few molecules may still break there, and where only another form does, whose layer wasn't calculated, the precursor has no rate. A layer is full by our own cut-off on what a further molecule gains, and a missing molecule's site is as it was before the inhibitor came. Further bonds, cross-links and reactions of a molecule's leftover ligands are left out, and only a few sorts of loss were searched. A form that has given off a by-product is assumed not to return, though on a hydroxylated oxide it might, by taking a neighbouring OH's proton.", "the_inhibitor's_fate": {"W(110)": {"r²SCAN+rVV10": ["thins or decomposes", "thins or decomposes", "thins or decomposes"], "rev-vdW-DF2": ["thins or decomposes", "thins or decomposes", "thins or decomposes"], "optB88-vdW": ["thins or decomposes", "thins or decomposes", "thins or decomposes"]}, "Si₃N₄": {"r²SCAN+rVV10": ["reacts too slowly to stay", "reacts too slowly to stay", "reacts too slowly to stay"], "rev-vdW-DF2": ["reacts too slowly to stay", "reacts too slowly to stay", "reacts too slowly to stay"], "optB88-vdW": ["reacts too slowly to stay", "reacts too slowly to stay", "reacts too slowly to stay"], "HSE06-D3(BJ)": ["reacts too slowly to stay", "reacts too slowly to stay", "reacts too slowly to stay"], "ωB97M-V": ["reacts too slowly to stay", "reacts too slowly to stay", "reacts too slowly to stay"]}}, "log10_of_the_precursor's_uptake_on_W(110)_over_that_on_Si₃N₄": {"without the inhibitor": {"r²SCAN+rVV10": [0.8, 2.3, 3.5], "rev-vdW-DF2": [3.5, 4.9, 5.8], "optB88-vdW": [0.3, 1.9, 3.3], "spread": [3.2, 3.0, 2.5]}}, "at_250_C": {"the inhibitor": "By r²SCAN+rVV10, on W(110) the inhibitor thins or decomposes, and on Si₃N₄ it reacts too slowly to stay. On W(110) heat breaks up a better-held molecule of the layer in very roughly 10^-7 s (C₈H₁₇S* → C₈H₁₇* + S*, +0.3 eV), though its fragments may rejoin. What that leaves can differ from the calculated gap. On Si₃N₄ the inhibitor would react in about 10^4.3 s, so a longer dose or a slightly lower barrier would leave some of it.", "without the inhibitor": "By r²SCAN+rVV10, on W(110) the precursor binds by 4.0 eV and stays, and is assumed to be taken up at every collision, which is an upper limit, as any barrier on its way in is left out. On Si₃N₄ the precursor is taken up by reacting (N–H* + Hf(NMe₂)₄ → N–Hf(NMe₂)₃* + HNMe₂), at about 10^2 s⁻¹. Its calculated uptake is at least tenfold faster on W(110) by all 3 methods. It's over 1 s⁻¹ on both by r²SCAN+rVV10 and optB88-vdW."}}, "run_times": {"about": "Measured hours of all the calculations that this pair draws on, most of which other records share. A card is a GPU.", "programs": ["dft", "dft", "PET-MAD-S 1.6.0", "dft-python", "simple-dftd3 1.7"], "r²SCAN+rVV10": {"core_hours": 3012.06}, "rev-vdW-DF2": {"core_hours": 380.58}, "optB88-vdW": {"core_hours": 396.57}, "HSE06-D3(BJ)": {"core_hours": 49.66, "card_hours": 0.05}, "ωB97M-V": {"core_hours": 127.05, "card_hours": 0.11}, "searches, and other runs": {"core_hours": 1196.01, "card_hours": 0.29}}}